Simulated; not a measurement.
{"material": "amorphous Si₉₄Ca₆ oxynitride with 52% N", "nominal_atomic_percent": {"Ca": 2.36, "N": 31.52, "O": 29.1, "Si": 37.01}, "how_its_cells_were_made": "The learned potential PET-MAD-S 1.6 cooled 6 melts of about 102 atoms (starting temperature 3700 to 4200 K) at 82 to 92 K/ps, with its pressure corrected to DFT's, to 45% of their starting temperature, and then to 300 K in a few ps. VASP, in r²SCAN+rVV10 without spin, then relaxed each glass's atoms and volume at 0 K. Springs kept the hot anions from pairing. So fast a quench leaves more disorder than a real glass has, and the composition may really crystallise or unmix.", "cell": "Number 4 of 6. One cell's values scatter about the glass's.", "atoms_in_the_cell": {"Ca": 3, "N": 32, "O": 29, "Si": 37}, "structure": {"method": "A learned potential's quench, last relaxed in r²SCAN+rVV10 by our DFT code.", "cubic_cell_side_angstrom": 10.713, "positions_angstrom": {"Ca": [[0.96, 9.57, 4.06], [5.56, 4.74, 0.2], [3.87, 7.7, 9.92]], "N": [[2.55, 8.22, 5.38], [3.86, 6.44, 7.38], [4.91, 4.03, 4.62], [0.24, 6.51, 5.5], [9.31, 3.56, 1.61], [9.48, 5.94, 0.11], [7.63, 1.24, 1.96], [10.17, 8.63, 9.33], [2.8, 0.13, 3.49], [6.83, 7.07, 6.85], [0.01, 2.12, 7.75], [9.22, 0.95, 6.17], [5.16, 3.0, 9.36], [7.1, 5.62, 4.19], [2.04, 1.39, 1.02], [1.17, 4.15, 1.47], [2.48, 6.76, 0.78], [7.8, 7.29, 1.81], [8.48, 9.78, 0.58], [1.24, 4.85, 7.65], [6.25, 8.29, 3.96], [6.73, 10.34, 5.92], [8.64, 10.68, 8.38], [2.17, 3.06, 9.45], [10.55, 8.04, 1.57], [1.47, 7.58, 7.8], [2.54, 5.34, 5.29], [4.82, 0.65, 1.49], [6.28, 3.26, 2.35], [3.73, 3.6, 7.12], [1.97, 9.61, 1.33], [7.61, 3.43, 10.6]], "O": [[8.35, 9.91, 3.45], [6.01, 2.18, 6.36], [10.55, 0.36, 10.33], [1.31, 0.99, 5.42], [7.81, 2.53, 8.25], [4.25, 10.12, 9.94], [8.69, 8.95, 5.76], [1.89, 9.86, 9.16], [3.44, 4.03, 0.71], [9.71, 6.34, 8.12], [10.26, 3.72, 9.62], [8.82, 5.06, 5.85], [3.45, 1.14, 8.18], [0.46, 10.05, 7.08], [5.74, 1.09, 3.98], [5.96, 9.02, 0.47], [7.84, 7.71, 9.81], [9.86, 5.75, 2.97], [10.35, 0.3, 2.17], [10.63, 3.92, 4.15], [5.61, 5.87, 2.34], [3.98, 0.81, 5.75], [6.22, 4.72, 6.86], [6.54, 0.84, 10.03], [3.2, 5.11, 2.92], [1.63, 7.3, 3.22], [5.54, 6.26, 9.31], [2.67, 2.75, 4.21], [3.81, 9.12, 7.69]], "Si": [[3.26, 4.24, 4.26], [9.04, 1.6, 7.79], [7.37, 9.24, 4.67], [2.13, 3.0, 0.47], [5.6, 0.82, 5.56], [3.09, 0.24, 1.89], [3.0, 7.9, 6.92], [9.35, 7.12, 9.51], [9.2, 4.25, 10.69], [2.54, 5.24, 1.46], [6.68, 6.97, 3.12], [0.79, 0.17, 0.94], [0.39, 6.32, 7.26], [10.56, 4.17, 2.53], [1.86, 6.86, 4.76], [2.79, 1.2, 4.7], [7.78, 2.87, 1.53], [5.97, 4.6, 3.41], [7.32, 5.8, 5.91], [5.99, 1.49, 2.49], [9.46, 6.84, 1.65], [5.51, 10.6, 0.13], [0.76, 9.02, 8.32], [2.84, 5.05, 6.95], [3.33, 10.36, 8.64], [0.19, 0.88, 6.55], [0.75, 3.45, 8.56], [9.99, 5.34, 4.75], [8.3, 10.26, 6.68], [1.5, 7.9, 1.62], [9.34, 10.05, 9.83], [5.61, 6.31, 7.7], [6.7, 2.41, 9.47], [7.48, 8.41, 0.54], [5.21, 3.56, 6.24], [8.73, 10.63, 2.07], [3.7, 2.71, 8.62]]}}, "density": {"method": "The volume that VASP's r²SCAN+rVV10 gave after the learned potential's quench.", "known_error": "It was 4% from the measured density (root mean square) in 45 oxide glasses and dense films.", "g_per_cm3": 2.8}, "thermal_conductivity": {"method": "Calculated by the harmonic theory of Allen and Feldman, in r²SCAN+rVV10 without spin, by our plane-wave PAW DFT code. That relaxed the cell's atoms again at its volume, to 0.003 eV/Å, and found its force constants by perturbation theory, at 500 eV and Γ. They were interpolated to 4×4×4 wavevectors, with the long-ranged forces of the Born charges. A mode's diffusivity sums its couplings to the others by the heat flux, and we gave that sum's delta function a Gaussian's standard deviation of 1.6 meV, which is four spacings of the lower half of the modes. The modes have Bose–Einstein statistics, and the structure is frozen at every temperature. Anharmonicity, the long free paths of sound waves, any electrons' heat and a film's interfaces are left out.", "known_error": "It usually reads low, and it failed its check on films. For about 55 bulk oxide glasses at room temperature, it gave a median 0.8 of the measured value, and 0.65 to 1.1 for eight in ten. About a quarter of those were measured as diffusivities, which we multiplied by our own heat capacities. For 19 oxide and nitride films the median was 0.8 too, but that range was 0.5 to 1.6, and it predicted the changes between one laboratory's films no better than assuming none. In–Zn and In–Ga–Zn oxides read 0.45 to 0.75, and no oxide of Hf or Zr could be checked. Other temperatures are nearly unchecked, and the cold values can be much lower still, as Si₃N₄'s was at 100 K.", "at_300_k_w_per_m_k": 1.12, "along_x_y_and_z_at_300_k_w_per_m_k": [1.11, 1.13, 1.12], "by_temperature_w_per_m_k": {"100 K": 0.454, "150 K": 0.699, "200 K": 0.882, "250 K": 1.02, "300 K": 1.12, "400 K": 1.26, "500 K": 1.35, "600 K": 1.4}}, "dielectric_response": {"method": "Perturbation theory in r²SCAN+rVV10 by our DFT code, on a shifted 2×2×2 mesh, with the ions' part from the harmonic modes at Γ. One soft mode can dominate that part in a cell.", "known_error": "These weren't themselves checked against measurements. In 356 oxide cells both constants were a median 2% above those of a method in VASP, whose static constant erred by about 25% against measured oxides. That one was 1.6 to 1.8 times too high for five of nine films with much La or Zr, and only 0.4 to 0.6 of the four highest measured constants, those of Nb₂O₅, SrTa₂O₆, LaLuO₃ and a bismuth borate.", "electronic_dielectric_constant": 3.22, "static_dielectric_constant": 7.16, "mean_born_charges_e": {"Ca": 2.42, "N": -2.21, "O": -1.89, "Si": 3.2}}, "run_times": ["r²SCAN+rVV10 relaxation, perturbation theory with a field and Allen–Feldman sums in our DFT code (101 atoms): 375 s on 16 vCPUs (AMD EPYC)."]}